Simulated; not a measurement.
{"property": "capture of carriers at a defect's level", "host": "wurtzite GaN", "formula": "GaN", "space_group": "P6_3mc", "defect": "B on a site of Ga next to an interstitial Ga", "symbol": "B_Ga–Ga_i", "level": "(+3/+2)", "series": ["Capture at the levels of B_Ga–Ga_i in wurtzite GaN", "Capture at the (+3/+2) level of B_Ga in wurtzite GaN, alone and with a neighbouring defect", "Capture at the (+3/+2) level of Ga_i in wurtzite GaN, alone and with a neighbouring defect"], "method": "Every value is calculated by DFT, and not measured, in our plane-wave PAW DFT code. Each is under its method's name: the screened hybrid HSE06; DD-r²SCAN, which is r²SCAN with a share of 1/ε∞ = 0.184 of unscreened exact exchange; the middle-range hybrid HISS; or plain r²SCAN, whose gap is too narrow. The cell has 156 sites, on r²SCAN's lattice, with one mean-value k-point and smooth cutoffs centred on 480 eV (HSE06 and HISS) and 510 eV (DD-r²SCAN and r²SCAN). Each charge's start came from a search of many sites, shapes and spins in r²SCAN and HSE06, on an earlier build. HSE06 relaxed those starts. To find two states that a downhill path joins, one charge's structure is then given the other charge and relaxed. Each method relaxed both states at those spins, and followed each along the line through the minima, with closed shells kept unpolarised. Lower electronic states were searched for at both minima's structures, and not at the other points. The points take a looser SCF tolerance than the default, which moved a test's energy by under 0.2 meV. Where the carrier leaves its orbital on the defect, the difference of the two curves is extended as a straight line. Levels have Kumagai and Oba's correction (Phys. Rev. B 89, 195205), and count from that method's own band edges. The ions beyond the cell are added, as a second vibration that a point charge displaces, to the relaxation energies, Huang–Rhys factors, light, barriers and cross-sections. Cross-sections follow Alkauskas, Yan and Van de Walle (Phys. Rev. B 90, 075202), on each method's anharmonic curves. All take HSE06's electron–phonon coupling with the bands within 26 meV of the edge, uncorrected for the cell's charge, and a point charge's Sommerfeld factor at HSE06's harmonic mean mass. That analysis is by our own code. There is no spin–orbit coupling, dispersion term, vibrational entropy or narrowing of the gap by vibrations.", "lab_check": {"result": "This kind missed most of the marks that were set before it was compared with measurements. Only its levels passed. The figures are HSE06's, mostly for Si, Ge and GaN, and no gate oxide or silicon nitride was checked.", "levels": "Passed in HSE06 and DD-r²SCAN, and missed in the other two. 55 of 57 were found, and missed by 0.13 eV on average (10% of the gap), and by up to 0.67. DD-r²SCAN's missed by 0.13, HISS's by 0.18 and r²SCAN's by 0.28. Differences within a host missed by 0.14 eV, which is 90% of their mean size, though those over 0.2 eV had the right sign in 93% of pairs. The only three in oxides (Ga₂O₃ and ZnO) were all about 0.4 eV too shallow (34 to 71% of their depth). HSE06's gaps of GaN and AlN are 8% too narrow, and the other hybrids' 5 to 16% too wide. Oxides' gaps may be further off.", "relaxation_energies": "Missed. 20 were too large by 0.17 eV on average (53% of the measured mean), as an offset and not a factor, and the other hybrids' were larger still. In GaN about 0.07 eV of that comes from how the measured ones are defined. Changes within a host were good to 28%, and those over 0.1 eV had the right sign in 96% of pairs. Ten phonon energies were 37% too low, largely as they leave out the ions beyond the cell.", "light": "Missed. All 16 energies were too low, by 0.45 eV on average (17%; DD-r²SCAN's missed by 12% and HISS's by 11%) and by up to 1.3 in ZnO, though changes over 0.2 eV within a host all had the right sign. Ten widths in GaN were within 11% on average, but their order was unreliable.", "cross_sections": "Missed badly. 30 of 44 got a value. The 16 that release under three times their relaxation energy were off by a median factor of 10, and by up to 10⁵. The other 14 were off by a median factor of about 6,000, and by up to 10¹⁰ or more, nearly all too low, as were all 7 at attractive centres.", "barriers": "Missed. The cross-sections' own had a value for only 11, which missed by 0.02 eV on average, or as much as their size. Of the 16 classical barriers on the curves, 8 were under 0.1 eV, and the rest were 0.12 to 2.3 eV. So a high barrier or a small cross-section here doesn't show that the real capture is slow."}, "known_error": "A random sample, of 69 levels of 25 defects, was repeated in HSE06 in a cell about twice as large, at one k-point. In gaps over 2 eV the levels moved by 0.3% of the gap on average, the relaxation energies by 1.5% of their mean and the barriers by 5% of theirs. In narrower gaps those were 1.3%, 7% and 27%, the last mostly in a few cases. Cross-sections typically moved under twofold, but at worst by over 10⁵ (in Ge). By the later, fuller set of those repeats, about one in nine distances between the minima, and one in seven Huang–Rhys factors, moved by 10% or more. Searching 26 crossings in all coordinates changed their barriers by about 20% of their mean, and lowered 5 by over 0.1 eV. In a small cell, VASP's HSE06 repeated 172 sums of the two relaxation energies to 0.3% of their mean in the wider gaps, and to 0.5% in the narrower. In one more it ended in another electronic state, and was 55% higher. A barrier that rests on an extended curve is rough. Searching 61 defects again, with three times the random moves, found a lower state at 7 of their 183 stable charges (4%).", "definitions": "Q is the mass-weighted distance along the straight line from the higher charge's minimum (x = 0) to the lower's (x = 1). A charge's relaxation energy is its energy at the other's structure above its own minimum. Its phonon energy is from the cell's curvature along Q about that minimum, and its Huang–Rhys factor counts the phonons in its relaxation. A barrier on the curves is the least classical energy at which the two states meet, with the carrier at its band's edge. Tunnelling or a crossing off the line can make a real activation energy far lower, and a repulsive centre's field adds to it. Marcus's is (released − λ)²/4λ, for the mean relaxation energy λ, where the two are within twofold. A capture is inverted if it releases more than the final charge's relaxation energy. Light's energies are vertical ones, between the level and that band's edge. They're given where they lie in the gap and both charges keep the carrier on the defect, and don't show that it glows. A width is at half height, for a Gaussian. It takes one vibration along the line for all those in the cell, and so is narrower than they would give wherever soft and stiff ones both take part. A cross-section is for direct capture by many phonons alone, into one final structure, and is the coefficient over √(3kT/m), with the density-of-states mass. It leaves out capture through excited or hydrogen-like states, other vibrations, Auger capture and light, so a real one can be far larger. The carrier is taken to be in its band, though many oxides trap holes by themselves. A host's atom between the sites, with an empty site beside it, has sometimes just swung aside by about 1 Å, with its bonds whole. A small v is a vacancy.", "notes_with_values_in_HSE06_unless_they_name_another_method": ["Some of these results are doubtful; see the notes after them."], "band_gap_eV": {"HSE06": 3.21, "DD-r²SCAN": 3.69, "HISS": 4.06, "r²SCAN": 2.36}, "level_above_valence_band_eV": {"HSE06": 2.63, "DD-r²SCAN": 2.82, "HISS": 3.16, "r²SCAN": 1.98}, "distance_between_the_minima_u½Å": {"HSE06": 2.13, "DD-r²SCAN": 2.22, "HISS": 2.33, "r²SCAN": 2.05}, "longest_move_of_an_atom_Å": {"HSE06": 0.22, "DD-r²SCAN": 0.23, "HISS": 0.22, "r²SCAN": 0.23}, "part_of_each_relaxation_energy_from_ions_beyond_the_cell_eV": 0.14, "states": [{"charge": 3, "net_spin_μB": 0, "structure_in_HSE06": "One B lies between the sites, with 3 N at 1.49 Å and 3 Ga at 2.26 Å.", "relaxation_energy_eV": {"HSE06": 1.24, "DD-r²SCAN": 1.35, "HISS": 1.44, "r²SCAN": 1.16}, "phonon_energy_meV": {"HSE06": 46, "DD-r²SCAN": 47, "HISS": 46, "r²SCAN": 47}, "Huang_Rhys_factor": {"HSE06": 25.0, "DD-r²SCAN": 27.0, "HISS": 30.0, "r²SCAN": 23.0}}, {"charge": 2, "net_spin_μB": 1, "structure_in_HSE06": "One B lies between the sites, with 3 N at 1.59 Å and 5 Ga at 2.32 to 2.47 Å.", "relaxation_is_a_rough_one_from_an_extended_curve_in": "HSE06, DD-r²SCAN, HISS and r²SCAN", "relaxation_energy_eV": {"HSE06": 0.91, "DD-r²SCAN": 1.07, "HISS": 1.19, "r²SCAN": 0.76}, "phonon_energy_meV": {"HSE06": 41, "DD-r²SCAN": 43, "HISS": 43, "r²SCAN": 40}, "Huang_Rhys_factor": {"HSE06": 20.0, "DD-r²SCAN": 23.0, "HISS": 26.0, "r²SCAN": 17.0}}], "electron_capture": {"reaction": "B_Ga–Ga_i(+3) + e⁻ → B_Ga–Ga_i(+2)", "centre": "attractive", "energy_released_eV": {"HSE06": 0.58, "DD-r²SCAN": 0.87, "HISS": 0.9, "r²SCAN": 0.39}, "barrier_rests_on_an_extended_curve_in": "HSE06, DD-r²SCAN, HISS and r²SCAN", "barrier_on_the_curves_eV": {"HSE06": 0.03, "DD-r²SCAN": 0.01, "HISS": 0.02, "r²SCAN": 0.05}, "Marcus's_barrier_eV": {"HSE06": 0.06, "DD-r²SCAN": 0.02, "HISS": 0.03, "r²SCAN": 0.09}, "absorbed_light_that_frees_the_carrier_eV": {"HSE06": 1.83, "DD-r²SCAN": 2.22, "HISS": 2.34, "r²SCAN": 1.55}, "doubts_on_the_cross_section": "A value over 2.1e-13 cm² passes what s-wave scattering allows at 300 K, so it only shows that the capture is very fast.", "direct_multiphonon_cross_section_at_300_K_cm²": {"HSE06": 3.2e-12, "DD-r²SCAN": 7e-12, "HISS": 5.2e-12, "r²SCAN": 1.6e-12}, "its_range_among_the_hybrids_in_decades": 0.3, "in_HSE06": {"coupling_eV_per_u½Å": 0.31, "coupling_taken_at": "B_Ga–Ga_i(+2)", "Sommerfeld_factor_at_300_K": 22.0, "coefficient_at_300_K_cm³_per_s": 8.3e-05, "cross_section_cm²": {"150 K": 5.7e-12, "450 K": 2.3e-12}, "its_activation_energy_near_300_K_eV": -0.02}}, "hole_capture": {"reaction": "B_Ga–Ga_i(+2) + h⁺ → B_Ga–Ga_i(+3)", "centre": "repulsive", "energy_released_eV": {"HSE06": 2.63, "DD-r²SCAN": 2.82, "HISS": 3.16, "r²SCAN": 1.98}, "Marcus's_barrier_eV": {"HSE06": 0.56, "DD-r²SCAN": 0.54, "HISS": 0.64, "r²SCAN": 0.27}, "emitted_light_eV": {"HSE06": 1.39, "DD-r²SCAN": 1.47, "HISS": 1.72, "r²SCAN": 0.82}, "its_width_at_0_K_eV": {"HSE06": 0.59, "DD-r²SCAN": 0.6, "HISS": 0.62, "r²SCAN": 0.57}, "doubts_on_the_cross_section": "The coupling along the line is very weak, as it is where symmetry forbids it, so other vibrations, or a band just past the edge, may carry the capture. A point charge overstates the repulsion of so heavy or weakly screened a carrier.", "direct_multiphonon_cross_section_at_300_K_cm²": {"HSE06": "under 1e-24", "DD-r²SCAN": "under 1e-24", "HISS": "under 1e-24", "r²SCAN": 7.1e-24}, "in_HSE06": {"coupling_eV_per_u½Å": 0.0023, "coupling_taken_at": "B_Ga–Ga_i(+2)", "Sommerfeld_factor_at_300_K": 7.2e-05}}, "agreement_between_methods": {"the_level_lies": {"in the gap's upper half": "HSE06, DD-r²SCAN, HISS and r²SCAN"}, "the_lower_barrier_on_the_curves_is": {"the electron's": "HSE06, DD-r²SCAN, HISS and r²SCAN"}, "the_electron's_capture_is": {"not inverted": "HSE06, DD-r²SCAN, HISS and r²SCAN"}, "the_hole's_capture_is": {"inverted": "HSE06, DD-r²SCAN, HISS and r²SCAN"}, "range_of_λ_among_the_hybrids_as_percent_of_its_mean": 20}, "atoms_in_HSE06": {"orbital_that_takes_the_carrier": "By Löwdin's projections at x = 0.5 and one k-point, which can make like atoms differ, it has 32% on B1 (mostly p), and 10% on the half of the atoms that is furthest from the defect.", "bonds_and_near_distances_that_change_most_Å_from_+3_to_+2": ["Ga5–B1 2.672 → 2.469", "Ga4–B1 2.669 → 2.468", "N1–Ga8 2.454 → 2.264", "N2–Ga7 2.447 → 2.258", "Ga6–N3 2.432 → 2.256", "N1–B1 1.485 → 1.593"], "columns": "atom | place at x = 0, in Å from the defect's middle | move to x = 1, in Å | moments at x = 0 and 1, in μB | Bader charges likewise", "nearest_atoms": ["B1 | 0.00 0.00 0.00 | 0.00 0.00 -0.22 | 0.00 0.33 | 2.20 1.56", "N1 | 1.28 0.74 0.08 | 0.07 0.04 0.03 | 0.00 0.07 | -1.95 -1.91", "N2 | -1.28 0.74 0.08 | -0.07 0.04 0.03 | 0.00 0.07 | -1.95 -1.91", "N3 | 0.00 -1.49 0.09 | 0.00 -0.07 0.03 | 0.00 0.07 | -1.95 -1.91", "Ga1 | 1.79 -1.03 0.92 | -0.04 0.02 0.00 | 0.00 0.01 | 1.68 1.69", "Ga2 | -1.79 -1.03 0.91 | 0.04 0.02 0.00 | 0.00 0.01 | 1.68 1.69", "Ga3 | 0.00 2.07 0.91 | 0.00 -0.04 0.00 | 0.00 0.01 | 1.68 1.69", "Ga4 | -1.58 0.92 -1.94 | 0.03 -0.02 0.02 | 0.00 0.05 | 1.70 1.69", "Ga5 | 1.59 0.92 -1.94 | -0.04 -0.02 0.02 | 0.00 0.05 | 1.70 1.69", "Ga6 | 0.00 -3.80 0.82 | 0.00 0.10 -0.02 | 0.00 0.02 | 1.67 1.67", "Ga7 | -3.30 1.91 0.83 | 0.09 -0.05 -0.03 | 0.00 0.02 | 1.67 1.67", "Ga8 | 3.31 1.91 0.83 | -0.09 -0.05 -0.02 | 0.00 0.02 | 1.67 1.67"]}, "curves_in_HSE06": {"columns": "x | Q in u½Å | the cell's energy in eV above its own minimum, of B_Ga–Ga_i(+3) | of B_Ga–Ga_i(+2). Brackets mark a point that the curve leaves out, as one charge's electrons are changing their state there or before it, and a dash one that wasn't obtained.", "points": ["-1.51 | -3.23 | 2.586 | (2.983)", "-1.10 | -2.35 | 1.392 | (1.790)", "-0.72 | -1.53 | 0.598 | (0.993)", "-0.35 | -0.74 | 0.142 | (0.526)", "0.00 | 0.00 | 0.000 | (0.348)", "0.25 | 0.53 | 0.072 | (0.307)", "0.50 | 1.07 | 0.285 | 0.188", "0.75 | 1.60 | 0.632 | 0.055", "1.00 | 2.13 | 1.100 | 0.000", "1.41 | 3.01 | 2.107 | 0.173", "1.76 | 3.75 | 3.146 | 0.607", "2.15 | 4.58 | 4.459 | 1.398", "2.56 | 5.46 | 6.040 | 2.596"]}, "host_crystal": {"primitive_cell_Å": ["3.1839 0.0000 0.0000", "-1.5920 2.7574 0.0000", "0.0000 0.0000 5.1846"], "supercell_matrix": [[3, -1, 1], [-2, -3, 2], [1, -2, -2]], "nearest_image_Å": 12.6, "means_over_directions_in_r²SCAN": {"optical_permittivity": 5.43, "static_permittivity": 9.95, "mean_longitudinal_optical_phonon_meV": 91}, "masses_of_one_band_and_valley_in_HSE06": {"electron": {"density_of_states": 0.2, "harmonic_mean": 0.2}, "hole": {"density_of_states": 1.4, "harmonic_mean": 0.51}}}, "notes_on_the_results": {"notes_with_values_in_HSE06_unless_they_name_another_method": ["In B_Ga–Ga_i(+3), B has left its site.", "In B_Ga–Ga_i(+2), B has left its site.", "B_Ga–Ga_i(+2) is never the lowest charge if another defect of the same atoms counts at +3 and +1 (a negative U), by at least 0.72 eV: +3 and +1 are equal at 1.91 eV from the valence band's edge."]}, "run_times": ["HSE06 relaxation and search for lower electronic states in our DFT code, 3 runs (157 atoms): 26 to 35 s each on one H100.", "HSE06 in our DFT code: both charges' relaxations, the points of both curves, and the searches for lower electronic states (157 atoms): 156 s on one H100.", "HSE06 relaxation of the perfect supercell, and band edges in the primitive cell, in our DFT code (156 atoms): 19 s on one H200.", "HSE06 electron–phonon couplings with the band edges in our DFT code (157 atoms): 79 s on one H100.", "DD-r²SCAN in our DFT code: both charges' relaxations, the points of both curves, and the searches for lower electronic states (157 atoms): 211 s on one H100.", "DD-r²SCAN relaxation of the perfect supercell, and band edges in the primitive cell, in our DFT code (156 atoms): 17 s on one H200.", "HISS in our DFT code: both charges' relaxations, the points of both curves, and the searches for lower electronic states (157 atoms): 258 s on one H100.", "HISS relaxation of the perfect supercell, and band edges in the primitive cell, in our DFT code (156 atoms): 28 s on one H200.", "r²SCAN in our DFT code: both charges' relaxations, the points of both curves, and the searches for lower electronic states (157 atoms): 796 s on 32 vCPUs (Intel Xeon 6975P-C).", "r²SCAN relaxation of the perfect supercell, and band edges in the primitive cell, in our DFT code (156 atoms): 12 s on one H200."]}